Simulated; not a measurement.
{"material": "amorphous Si₂₅Ge₂₂Te₅₃", "family": "infrared chalcogenide glasses", "design": {"base": "Te", "second": "Ge", "second_percent": 22, "third": "Si", "third_percent": 25, "fourth": null, "fourth_percent": 0}, "nominal_atomic_percent": {"Ge": 22.0, "Si": 25.0, "Te": 53.0}, "method": "One cell of this glass, which learned potentials quenched from the melt and DFT then relaxed. One cell's values scatter about the glass's. The melts were cooled under a load, which was chosen to bring six trial glasses near their measured densities. So fast a quench leaves more disorder than a real glass has, and the composition may really crystallise or unmix. VASP then calculated the cells in r²SCAN+rVV10 at one k-point, without spin. A cell counts as relaxed if no force is over 0.15 eV/Å. A learned potential proposes how the ions follow a strain or a field, and directions in which it slides are pinned. That can leave one cell's modulus a fifth too high. The moduli are Voigt's averages, an upper bound. Neighbours are counted within 0.4 Å of the sum of their covalent radii but not across four-membered rings, and their means are over the atoms. The mean bond length averages each kind of bond's median. The formation energy is from the elements' crystals and molecules, whose runs had their own cutoff and k-meshes, with no correction. The electrons' responses are plain r²SCAN's. The spectrum is of independent electrons on a finer mesh, with the empty bands raised by HSE06's shift. Tauc's line is fitted where α is 100,000 to 400,000 per cm. The index is at 1550 nm, from that spectrum alone. The index leaves out the defects' absorption, below the Tauc gap or under 0.25 eV in r²SCAN. A nearly gapless cell's index can be a fifth from the others'.", "check_against_measurements": {"summary": "Against measurements on chalcogenide films and glasses, this method's mean error, and its root-mean-square error in a change, were: density 3% low and 4% (32 cases, and 1 with no value); Young's modulus 14% low and 20% (32 cases); index 7% high and 11% (18 cases); dielectric constant κ 4% high and 24% (8 cases, and 2 with no value); Tauc gap 22% low and 29% (27 cases). Over amorphous materials of all sorts, they were 1% high and 2% for 50 bond lengths, and 1% high and 13% for 53 coordination numbers. Between like materials the Tauc gap did no better than predicting no change. There were too few cases to judge dielectric constant κ. No formation energy or thermal conductivity was compared.", "properties": {"density": {"bar": "met", "least_change_taken_as_resolved": "10%"}, "Young's modulus": {"bar": "missed, with an error in a change of 20%, against a bar of 13% and 44% for predicting no change", "least_change_taken_as_resolved": "22%"}, "refractive index": {"bar": "missed, with an error in a change of 11%, against a bar of 3.5% and 22% for predicting no change", "least_change_taken_as_resolved": "13%"}, "mean bond length": {"bar": "missed, with an error in a change of 2.7% among films, against a bar of 2% and 22% for predicting no change", "least_change_taken_as_resolved": "4%"}, "mean coordination number": {"bar": "missed, with an error in a change of 13% (15% among films), against a bar of 10% and 69% for predicting no change", "least_change_taken_as_resolved": "17%"}}, "failed": {"Tauc gap, between like materials": "an error in a change of 29%, against a bar of 9% and 24% for predicting no change"}}, "atoms_in_the_cell": {"Ge": 22, "Si": 25, "Te": 53}, "density_g_per_cm3": 4.662, "youngs_modulus_gpa": 21.408, "mean_coordination": 2.9, "mean_bond_length_angstrom": 2.542, "formation_energy_ev_per_atom": 0.056, "static_dielectric_constant": 14.383, "refractive_index": 3.451, "tauc_gap_ev": 0.906, "bulk_modulus_gpa": 18.821, "shear_modulus_gpa": 8.168, "electronic_dielectric_constant": 10.37, "hse06_gap_between_levels_at_gamma_ev": 0.912, "failures": [], "structure_from_the_learned_potential": {"cubic_cell_side_angstrom": 14.778, "positions_angstrom": {"Ge": [[9.846, 13.366, 8.242], [12.343, 14.02, 11.994], [9.607, 0.315, 6.338], [10.174, 3.811, 2.775], [7.314, 14.274, 2.085], [8.812, 9.145, 7.734], [5.02, 4.492, 8.038], [8.221, 12.019, 13.348], [8.618, 1.325, 11.37], [1.771, 8.012, 10.729], [10.135, 7.855, 6.077], [0.607, 5.376, 13.791], [2.611, 6.36, 1.639], [7.401, 10.82, 6.493], [11.211, 2.464, 14.36], [7.621, 4.568, 8.187], [8.899, 9.701, 14.263], [10.102, 3.618, 5.28], [8.674, 9.597, 2.789], [2.765, 0.417, 9.977], [14.761, 5.373, 8.623], [2.169, 5.984, 5.667]], "Si": [[11.24, 4.914, 14.311], [1.639, 14.742, 4.005], [14.433, 8.898, 9.988], [0.477, 11.082, 12.951], [4.897, 8.268, 8.33], [1.825, 2.606, 10.665], [1.89, 7.347, 13.041], [1.232, 10.352, 2.247], [8.178, 3.567, 10.485], [1.62, 12.457, 11.384], [7.64, 1.56, 0.663], [2.89, 3.843, 4.862], [9.595, 5.651, 12.747], [5.374, 14.493, 13.12], [9.23, 1.267, 13.716], [5.117, 13.578, 5.091], [2.148, 6.137, 9.347], [0.701, 12.612, 1.855], [7.945, 11.428, 4.231], [3.614, 6.419, 7.564], [6.74, 14.586, 11.205], [12.355, 10.727, 7.408], [2.553, 7.439, 3.865], [1.33, 9.294, 14.216], [3.766, 9.285, 10.2]], "Te": [[9.388, 13.564, 3.975], [13.058, 5.898, 12.841], [14.533, 2.873, 9.258], [14.703, 13.927, 10.277], [11.306, 5.954, 1.806], [11.56, 1.752, 2.074], [5.03, 9.694, 6.216], [6.526, 13.211, 7.231], [10.734, 10.125, 1.301], [10.724, 0.514, 9.99], [10.701, 10.12, 9.268], [13.217, 10.085, 11.863], [0.496, 4.783, 1.512], [2.762, 13.634, 6.001], [10.551, 4.498, 10.705], [14.441, 5.779, 6.093], [14.346, 8.805, 1.165], [14.106, 12.724, 14.495], [1.604, 9.676, 4.621], [11.853, 9.569, 5.196], [7.915, 2.51, 6.217], [5.454, 1.112, 9.537], [5.972, 12.575, 14.615], [2.836, 14.403, 12.642], [12.861, 7.022, 9.421], [5.2, 9.319, 12.28], [0.899, 2.397, 4.253], [5.629, 0.827, 3.703], [10.897, 5.507, 6.934], [6.922, 8.881, 0.97], [5.075, 7.219, 4.323], [3.304, 11.704, 9.613], [14.126, 13.668, 3.703], [8.625, 7.325, 4.096], [4.342, 6.921, 13.4], [12.305, 13.219, 7.146], [7.815, 3.868, 1.7], [4.376, 4.645, 2.901], [7.228, 7.63, 9.216], [7.517, 12.186, 10.817], [13.151, 1.616, 12.932], [2.788, 14.036, 1.863], [11.797, 1.72, 5.768], [1.727, 3.091, 13.171], [9.706, 8.179, 12.306], [3.691, 4.381, 10.42], [10.062, 13.674, 14.254], [3.278, 10.084, 0.81], [4.017, 2.515, 6.656], [7.257, 4.726, 12.584], [5.535, 11.66, 3.46], [0.016, 10.396, 8.014], [5.321, 1.886, 14.394]]}}, "structure_relaxed_by_dft": {"cubic_cell_side_angstrom": 14.779, "positions_angstrom": {"Ge": [[9.84, 13.362, 8.307], [12.069, 13.823, 11.997], [9.667, 0.292, 6.396], [10.129, 3.807, 2.8], [7.389, 14.243, 2.008], [8.823, 9.177, 7.831], [5.076, 4.5, 8.077], [8.207, 12.069, 13.337], [8.561, 1.393, 11.359], [1.789, 7.958, 10.723], [10.12, 7.891, 6.143], [0.56, 5.29, 13.716], [2.442, 6.392, 1.559], [7.43, 10.861, 6.566], [11.16, 2.516, 14.321], [7.638, 4.556, 8.168], [8.933, 9.782, 14.255], [10.109, 3.643, 5.302], [8.709, 9.646, 2.862], [2.709, 0.303, 9.902], [0.014, 5.357, 8.53], [2.28, 6.04, 5.656]], "Si": [[11.223, 4.96, 14.369], [1.635, 0.02, 4.008], [14.458, 8.873, 9.997], [0.493, 10.982, 12.994], [4.95, 8.291, 8.336], [1.766, 2.519, 10.56], [1.893, 7.271, 13.032], [1.268, 10.362, 2.282], [8.179, 3.627, 10.456], [1.625, 12.348, 11.418], [7.52, 1.614, 0.655], [2.933, 3.864, 4.874], [9.576, 5.683, 12.813], [5.338, 14.536, 13.095], [9.123, 1.409, 13.709], [5.154, 13.611, 5.073], [2.167, 6.097, 9.308], [0.675, 12.595, 1.886], [8.034, 11.479, 4.326], [3.69, 6.429, 7.588], [6.725, 14.628, 11.203], [12.346, 10.812, 7.473], [2.623, 7.433, 3.791], [1.349, 9.198, 14.221], [3.773, 9.259, 10.208]], "Te": [[9.512, 13.562, 4.076], [13.0, 6.153, 13.013], [14.534, 2.836, 9.066], [14.668, 13.796, 10.388], [11.362, 5.916, 1.897], [11.515, 1.762, 2.026], [5.124, 9.658, 6.22], [6.533, 13.272, 7.245], [10.728, 10.249, 1.33], [10.68, 0.541, 10.019], [10.723, 10.157, 9.344], [13.222, 10.016, 11.9], [0.516, 4.576, 1.419], [2.8, 13.715, 6.003], [10.57, 4.507, 10.806], [14.517, 5.855, 6.001], [14.454, 8.684, 1.253], [14.107, 12.646, 14.512], [1.793, 9.686, 4.62], [11.7, 9.755, 5.247], [7.941, 2.454, 6.258], [5.385, 1.144, 9.581], [5.944, 12.619, 14.599], [2.796, 14.369, 12.591], [12.907, 6.978, 9.43], [5.135, 9.374, 12.335], [0.889, 2.432, 4.366], [5.668, 0.804, 3.614], [11.048, 5.542, 6.858], [7.015, 8.887, 0.991], [5.164, 6.959, 3.982], [3.236, 11.631, 9.551], [14.129, 13.691, 3.73], [8.617, 7.371, 4.143], [4.357, 6.912, 13.375], [12.387, 13.309, 7.345], [7.809, 3.967, 1.608], [4.231, 4.566, 2.702], [7.244, 7.626, 9.284], [7.53, 12.231, 10.81], [13.032, 1.366, 12.977], [2.756, 14.036, 1.858], [11.822, 1.757, 5.812], [1.548, 2.96, 13.051], [9.687, 8.22, 12.3], [3.642, 4.319, 10.424], [10.028, 13.803, 14.192], [3.275, 10.132, 0.771], [4.161, 2.555, 6.607], [7.241, 4.752, 12.564], [5.617, 11.663, 3.489], [0.012, 10.353, 7.997], [5.221, 1.951, 14.33]]}}, "run_times": ["melt and quench on a learned NEP in LAMMPS, and an anneal on PET-MAD-S 1.6, 6 runs (100 atoms): 758 to 1,034 s each on 4 vCPUs (AMD EPYC).", "r²SCAN+rVV10 relaxation in VASP, 6 runs (100 atoms): 393 to 938 s each on 16 vCPUs (AMD EPYC, Intel Xeon).", "r²SCAN response to a field in VASP, 2 runs (100 atoms): 2,132 to 3,382 s each on 16 vCPUs (AMD EPYC).", "r²SCAN+rVV10 force constants in VASP, 2 runs (100 atoms): 557 to 637 s each on 16 vCPUs (AMD EPYC, Intel Xeon).", "r²SCAN+rVV10 elastic constants in VASP, 6 runs (100 atoms): 707 to 1,062 s each on 16 vCPUs (AMD EPYC, Intel Xeon).", "HSE06 levels in VASP, 4 runs (100 atoms): 161 to 213 s each on 16 vCPUs (AMD EPYC).", "r²SCAN optical spectrum in VASP, 4 runs (100 atoms): 385 to 815 s each on 16 vCPUs (AMD EPYC, Intel Xeon).", "r²SCAN response to a field in VASP, with no result, 2 runs: 88 to 6,225 s each on 16 vCPUs (AMD EPYC)."]}